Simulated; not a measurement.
{"formula": "Nb2PS10", "space_group": "P2_12_12", "property": "Bader charges", "method": {"name": "r²SCAN+rVV10, with Bader's analysis of the density", "program": "our DFT code", "known_error": "In our tests on over 100 crystals, our DFT code's and VASP's mean charges of an element differed by 0.01 e in the median, and by about 0.3 e at most, in perchlorates, where our DFT code's match a calculation with all the electrons."}, "notes": ["Sites are numbered by element in the order of the structure's list, and are given only where an element's atoms differ by 0.05 e or more.", "A Bader charge is not an oxidation state: in a salt it's usually smaller, and in an alloy it also counts how the atoms share the space.", "Our own script averages the atoms' charges, and gives any maximum of the density on a bond between two like atoms of a non-metal or metalloid to those atoms.", "The remaining notes are on the crystal's structure and ground state.", "The gap in r²SCAN+rVV10 is typically 20 to 30% too narrow, by our tests."], "structure": {"cell": {"a": 12.991, "b": 13.84, "c": 7.195}, "sites": [["Nb", "4c", 0.0827, 0.2457, 0.4394], ["Nb", "4c", 0.2093, 0.748, 0.4314], ["P", "4c", 0.0571, 0.6539, 0.1226], ["S", "4c", 0.0601, 0.6187, 0.3997], ["S", "4c", 0.0663, 0.8128, 0.6464], ["S", "4c", 0.0655, 0.8765, 0.3901], ["S", "4c", 0.0716, 0.5327, 0.9455], ["S", "4c", 0.0736, 0.2718, 0.0804], ["S", "4c", 0.1508, 0.357, 0.6815], ["S", "4c", 0.1704, 0.1074, 0.596], ["S", "4c", 0.1902, 0.7238, 0.0713], ["S", "4c", 0.2001, 0.3869, 0.4196], ["S", "4c", 0.2211, 0.1325, 0.3328]], "relaxed_in": "r²SCAN+rVV10", "starting_structure": "a measured one from the Crystallography Open Database"}, "values": {"mean_charges_e": {"Nb": 1.71, "P": 1.58, "S": -0.5}, "charges_of_unlike_sites_e": {"S1": -0.79, "S2": -0.41, "S3": -0.43, "S4": -0.26, "S5": -0.79, "S6": -0.39, "S7": -0.38, "S8": -0.78, "S9": -0.38, "S10": -0.39}, "mean_basin_volumes_Å3": {"Nb": 12.1, "P": 10.0, "S": 26.2}}, "ground_state": {"method": "r²SCAN+rVV10", "program": "our DFT code", "energy_above_hull_meV_per_atom": 0, "magnetic_order": "none"}, "notes_on_the_results": {"notes": ["The basins leave out 8% of the cell, where the density is under 0.001 electrons per bohr³."]}, "run_times": {"this_property": ["Our DFT code, r²SCAN+rVV10 single point with Bader charges (52 atoms, 32 k-points): 80 s on 16 vCPUs (AMD EPYC)."]}}